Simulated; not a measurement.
{"formula": "SrBi2Ta2O9", "space_group": "Cmc2_1", "property": "a dopant's or impurity's charge states, levels and formation energy", "of": {"defect": "Pt on Ta's site"}, "series": ["Guests on Ta's site in SrBi2Ta2O9 (Cmc2_1)", "Pt on Ta's site in different crystals"], "results": {"r²SCAN": {"method": {"name": "r²SCAN supercell at one k-point, searched from several starting structures in PBEsol, corrected for its size, and set against HSE06's band edges", "program": "VASP 6.6.1 for the supercells and the alignment of the band edges, and our DFT code for the host's permittivities, gap in HSE06 and competing phases, with our own scripts for the search, the relaxations and the size correction", "known_error": "As it's run here, against 33 measured levels of 4d and 5d metals on a site (21 in Si or Ge), this method was 0.18 eV off on average, or 14% of the gap (35% at worst), and mostly too high, where guessing mid-gap is 26% off. Any that it didn't find in the gap (5) count as at its edge. That passed our mark. The tests of the method as it's run here weren't blind: the calculation, and our rules for which values count, were refined after results on those cases had been seen, though nothing was fitted to them. Formation energies were checked only for 8 interstitial 3d metals in Si, and were 0.43 eV (16%) from measured ones on average, and mostly too low.", "formation_energies": "They are VASP's, all lowered by 0.05 eV, which is our DFT code's difference from it on single points at a charge of −1, each with its own elements. That is because VASP's PAW files here are lighter. At a charge of +4 the shifted energy still lies about 0.15 eV above our DFT code's."}, "values": {"host_band_gap_in_HSE06_eV": 3.77, "stable_charges": [5, 4, 1, 0, -1, -3], "further_charges_may_be_stable": true, "transition_levels": [{"charges": "+5/+4", "above_valence_band_eV": 0.35, "below_conduction_band_eV": 3.42}, {"charges": "+4/+1", "above_valence_band_eV": 0.63, "below_conduction_band_eV": 3.13}, {"charges": "+1/0", "above_valence_band_eV": 1.04, "below_conduction_band_eV": 2.73}, {"charges": "0/-1", "above_valence_band_eV": 1.22, "below_conduction_band_eV": 2.55}, {"charges": "-1/-3", "above_valence_band_eV": 3.4, "below_conduction_band_eV": 0.37}], "formation_energy_with_fermi_level_at_valence_band_top_eV": {"+5": -1.93, "+4": -1.58, "+2": 0.32, "+1": 0.32, "0": 1.36, "-1": 2.57, "-2": 6.05, "-3": 9.37}, "formation_energy_with_fermi_level_in_mid_gap_eV": 0.69, "growth_for_these_energies": {"favours_the_defect": "most", "chemical_potentials_from_elements_at_0_K_eV": {"Pt": -0.04, "Ta": -8.86}, "in_equilibrium_with": ["O₂ gas at 1000 K and 1 bar", "solid Bi₂O₃ from the Materials Project", "solid SrPt₂O₄ (structure by analogy)"]}, "unpaired_electrons": {"+5": 0, "+4": 3, "+1": 2, "0": 1, "-1": 0, "-3": 0}, "capture_of_a_carrier": {"charge_before": 0, "captures": "electron", "zero_phonon_line_eV": 2.55, "relaxation_energy_eV": 0.74, "mean_phonon_energy_meV": 65, "huang_rhys_factor": 11.4, "classical_barrier_to_nonradiative_capture_eV": 1.12, "emission_peak_if_radiative_eV": 1.82, "emission_width_at_300_K_eV": 0.56}}, "bader_charges": {"method": "Bader's partition of r²SCAN's density in our DFT code, on VASP's structures and spins, in units of e. They are usually much smaller than formal charges.", "by_the_cell's_charge": {"+5": {"guest": 2.1, "atom_that_it_replaces": 3.02, "nearest_neighbours": [{"element": "O", "count": 6, "mean_charge": -1.03, "in_the_perfect_crystal": -1.32}]}, "+4": {"guest": 2.12, "atom_that_it_replaces": 3.02, "nearest_neighbours": [{"element": "O", "count": 6, "mean_charge": -1.02, "in_the_perfect_crystal": -1.32}]}, "+1": {"guest": 2.01, "atom_that_it_replaces": 3.02, "nearest_neighbours": [{"element": "O", "count": 6, "mean_charge": -1.08, "in_the_perfect_crystal": -1.32}]}, "0": {"guest": 1.87, "atom_that_it_replaces": 3.02, "nearest_neighbours": [{"element": "O", "count": 6, "mean_charge": -1.13, "in_the_perfect_crystal": -1.32}]}, "−1": {"guest": 1.71, "atom_that_it_replaces": 3.02, "nearest_neighbours": [{"element": "O", "count": 6, "mean_charge": -1.18, "in_the_perfect_crystal": -1.32}]}, "−3": {"guest": 1.03, "atom_that_it_replaces": 3.02, "nearest_neighbours": [{"element": "O", "count": 4, "mean_charge": -1.21, "in_the_perfect_crystal": -1.32}]}}}, "second_code": {"method": "Our DFT code repeated the stable states in r²SCAN as single points on VASP's structures and spins, with its own PAW files and its own energies of the elements. It then searched each for a lower electronic state, with the spin free and the atoms held. The structures, the band edges, any change in a larger supercell and any hydrogen-like estimate are taken from the first calculation, so those aren't checked.", "levels_above_valence_band": {"(+5/+4)": {"VASP_eV": 0.35, "dft_eV": 0.34, "difference_as_percent_of_the_gap": -0.3}, "(+4/+1)": {"VASP_eV": 0.63, "dft_eV": 0.67, "difference_as_percent_of_the_gap": 0.9}, "(+1/0)": {"VASP_eV": 1.04, "dft_eV": 1.07, "difference_as_percent_of_the_gap": 0.9}, "(0/−1)": {"VASP_eV": 1.22, "dft_eV": 1.23, "difference_as_percent_of_the_gap": 0.4}, "(−1/−3)": {"VASP_eV": 3.4, "dft_eV": 3.41, "difference_as_percent_of_the_gap": 0.4}}, "formation_energy_from_the_elements_in_mid_gap": {"VASP_eV": 9.56, "dft_eV": 9.51, "difference_as_percent": -0.5}, "search_by_charge": {"+5": "It found a state 0.08 eV below its first run, with a net moment of 4.0 μB.", "+4": "It found no state more than 0.05 eV lower.", "+1": "It found no state more than 0.05 eV lower.", "0": "It found no state more than 0.05 eV lower.", "−1": "It found no state more than 0.05 eV lower.", "−3": "It found no state more than 0.05 eV lower."}}, "g0w0": {"method": "Our DFT code ran G₀W₀ from r²SCAN, without spin–orbit coupling, on the host's own cell, with a k-mesh of 5×5×2, and on the defect's closed shells, with the supercell's 112 sites and one k-point. A closed shell's quasiparticle gives the level with the atoms held, and our own code corrects that for the cell's size, taking its charge as a point. VASP's energy of the relaxation that follows is added where an electron leaves, and subtracted where one arrives. A level that takes several electrons at once is the mean of its steps. These levels weren't converged in the cell's size or checked against measurements, and a d or f level can depend strongly on the functional from which G₀W₀ starts.", "host's_gap_eV": 4.11, "levels": {"(0/−1)": {"r²SCAN's_level_as_percent_of_HSE06's_gap": 32, "G₀W₀'s_level_above_its_valence_band_eV": 1.06, "as_percent_of_its_gap": 26, "steps": [{"from_charge": -1, "to_charge": 0, "G₀W₀'s_level_with_the_atoms_held_eV": 0.45, "r²SCAN's_relaxation_energy_eV": 0.61}]}}}}, "HSE06": {"method": {"name": "HSE06 supercell at one k-point, with the atoms relaxed from where r²SCAN left them after a search in PBEsol, and also from where the other hybrid did, and corrected for its size", "program": "Our DFT code, after the semilocal runs in VASP 6.6.1, with our own scripts for the search, the relaxations and the size correction", "known_error": "As it's run here, against 33 measured levels of 4d and 5d metals on a site (21 in Si or Ge), this method was 0.12 eV off on average, or 10% of the gap (32% at worst), and mostly too high, where guessing mid-gap is 26% off. Any that it didn't find in the gap (6) count as at its edge. That passed our mark. The tests of the method as it's run here weren't blind: the calculation, and our rules for which values count, were refined after results on those cases had been seen, though nothing was fitted to them."}, "values": {"host_band_gap_eV": 3.76, "stable_charges": [5, 4, 1, 0, -1, -3], "transition_levels": [{"charges": "+5/+4", "above_valence_band_eV": 0.41, "below_conduction_band_eV": 3.35}, {"charges": "+4/+1", "above_valence_band_eV": 0.49, "below_conduction_band_eV": 3.27}, {"charges": "+1/0", "above_valence_band_eV": 0.7, "below_conduction_band_eV": 3.06}, {"charges": "0/-1", "above_valence_band_eV": 0.99, "below_conduction_band_eV": 2.76}, {"charges": "-1/-3", "above_valence_band_eV": 3.3, "below_conduction_band_eV": 0.46}], "capture_of_a_carrier": {"charge_before": 0, "captures": "electron", "zero_phonon_line_eV": 2.76, "relaxation_energy_eV": 1.0, "mean_phonon_energy_meV": 59, "huang_rhys_factor": 16.9, "classical_barrier_to_nonradiative_capture_eV": 0.77, "emission_peak_if_radiative_eV": 1.76, "emission_width_at_300_K_eV": 0.64}}}, "DD-RSH-CAM": {"method": {"name": "DD-RSH-CAM supercell at one k-point, with the atoms relaxed from where r²SCAN left them after a search in PBEsol, and corrected for its size", "program": "Our DFT code, after the semilocal runs in VASP 6.6.1, with our own scripts for the search, the relaxations and the size correction", "known_error": "As it's run here, against 31 measured levels of 4d and 5d metals on a site (21 in Si or Ge), this method was 0.17 eV off on average, or 13% of the gap (32% at worst), and mostly too high, where guessing mid-gap is 25% off. Any that it didn't find in the gap (6) count as at its edge. That passed our mark. It gave no value for 2 more. The tests of the method as it's run here weren't blind: the calculation, and our rules for which values count, were refined after results on those cases had been seen, though nothing was fitted to them."}, "values": {"stable_charges": null, "transition_levels": null}}}, "agreement": "The functionals r²SCAN and HSE06 agree that this defect can turn positive (a donor level) or negative (an acceptor level), and that it is stable at a charge of +5, +4, +1, 0, −1 and −3. A level counts here however deep it is, and needn't dope the crystal. Further charges may be stable in r²SCAN. The defect has no settled list of charges in DD-RSH-CAM. Of the levels that can be compared, (+1/0) differs most: r²SCAN and HSE06 put it 28% and 19% of the way up their gaps, and differ by 9% of the gap. Levels that aren't settled in DD-RSH-CAM are left out of this comparison, and may differ more. These results aren't independent: the hybrids start from r²SCAN's structures and spins, or from each other's, and try no other charge, and r²SCAN takes HSE06's band edges.", "formation_energy_from_the_elements_in_mid_gap": {"about": "The guest comes from its element at 0 K, and any atom that it replaces returns to its own, so no compound limits their chemical potentials. The Fermi level is in the middle of HSE06's gap, and each method has its own lowest charge there. The elements have r²SCAN's structures and magnetic orders in each method, but for weak moments and moves worth under 0.05 eV, and any change that r²SCAN found in a larger supercell is added in each. Unless it's noted otherwise, the r²SCAN and rev-vdW-DF2 values are VASP's, shifted by our DFT code's difference from it on single points in r²SCAN. The HSE06 value comes from the same code and supercells as its levels, with no dispersion forces. The rev-vdW-DF2 value comes from single points in VASP on r²SCAN's structures and spins, at each charge within 0.5 eV of the lowest in r²SCAN. HSE06's and rev-vdW-DF2's formation energies haven't been checked against measurements. HSE06's value rests on elemental Pt and Ta, and a hybrid is poorly suited to a metal with partly filled d bands.", "r²SCAN": {"program": "VASP, shifted towards our DFT code", "charge": -1, "energy_eV": 9.51}, "HSE06": {"program": "our DFT code", "charge": -1, "energy_eV": 9.41, "by_charge_with_fermi_level_at_valence_band_top_eV": {"+5": 7.72, "+4": 8.13, "+1": 9.59, "0": 10.29, "−1": 11.29, "−3": 17.89}}, "rev-vdW-DF2": {"program": "VASP, shifted towards our DFT code", "charge": -1, "energy_eV": 9.07}, "agreement": {"on_the_sign": "they agree", "spread_eV": 0.44, "spread_as_percent_of_the_mean_size": 5}}, "explaining_quantities": {"about": "These are for the first supercell, and the charges that came out stable, except those whose energy is only an estimate. Each functional relaxes from the last one's structure, and stops once it's predicted to gain under 8 meV more (16 in r²SCAN, after its first step), so distances may be a few hundredths of an Å off its own minimum, or still the last one's. One k-point can split bonds that should be equal, by as much as 6% for a soft centre in a narrow gap, and so a splitting of that size doesn't show a real distortion. A guest's move off its site may be false too. Orbitals are Kohn–Sham ones at the supercell's one k-point, which misses the band edges, and count from that functional's own valence-band top with no correction for the cell's charge, so they aren't transition levels. The nearest atoms needn't all be bonded.", "host_band_edges_on_r²SCAN's_structure_with_the_mean_potentials_aligned": {"r²SCAN": {"valence_band_top_eV": 0.0, "conduction_band_bottom_eV": 2.92}, "HSE06": {"valence_band_top_eV": -0.57, "conduction_band_bottom_eV": 3.2}}, "host_static_permittivity_in_r²SCAN_principal_values": [65.8, 75.7, 85.4], "r²SCAN": {"moments_and_shares": "within VASP's atomic spheres", "nearest_atoms_of_the_replaced_atom_Å": {"O": [1.89, 1.95, 1.96, 2.01, 2.03, 2.12]}, "by_charge": {"+5": {"nearest_atoms_Å": {"O": [1.87, 1.93, 1.94, 1.95, 1.95, 1.98]}, "guest_off_its_site_Å": 0.14, "largest_move_of_a_host_atom_Å": 0.43, "the_cell's_moment_μB": 0, "highest_filled_orbital": {"eV": -0.04, "percent_on_the_guest": 2}, "lowest_empty_orbital": {"eV": 0.07, "percent_on_the_guest": 25}}, "+4": {"nearest_atoms_Å": {"O": [1.88, 1.91, 1.94, 1.94, 1.95, 1.98]}, "guest_off_its_site_Å": 0.13, "largest_move_of_a_host_atom_Å": 0.44, "the_cell's_moment_μB": 3, "moment_on_the_guest_μB": 0.81, "highest_filled_orbital": {"eV": -0.03, "percent_on_the_guest": 1}, "lowest_empty_orbital": {"eV": 0.15, "percent_on_the_guest": 32}}, "+1": {"nearest_atoms_Å": {"O": [1.86, 1.96, 1.97, 1.97, 1.98, 1.98]}, "guest_off_its_site_Å": 0.1, "largest_move_of_a_host_atom_Å": 0.12, "the_cell's_moment_μB": 2, "moment_on_the_guest_μB": 0.61, "highest_filled_orbital": {"eV": 0.0, "percent_on_the_guest": 9}, "lowest_empty_orbital": {"eV": 0.54, "percent_on_the_guest": 35}}, "0": {"nearest_atoms_Å": {"O": [1.93, 1.98, 1.98, 1.99, 1.99, 2.01]}, "guest_off_its_site_Å": 0.1, "largest_move_of_a_host_atom_Å": 0.08, "the_cell's_moment_μB": 1, "moment_on_the_guest_μB": 0.31, "highest_filled_orbital": {"eV": 0.42, "percent_on_the_guest": 37}, "lowest_empty_orbital": {"eV": 0.77, "percent_on_the_guest": 37}}, "-1": {"nearest_atoms_Å": {"O": [1.99, 1.99, 2.0, 2.0, 2.01, 2.06]}, "guest_off_its_site_Å": 0.1, "largest_move_of_a_host_atom_Å": 0.18, "the_cell's_moment_μB": 0, "highest_filled_orbital": {"eV": 0.51, "percent_on_the_guest": 40}, "lowest_empty_orbital": {"eV": 3.24, "percent_on_the_guest": 1}}, "-3": {"nearest_atoms_Å": {"O": [2.0, 2.01, 2.01, 2.01, 2.59, 2.83]}, "guest_off_its_site_Å": 0.05, "largest_move_of_a_host_atom_Å": 1.07, "the_cell's_moment_μB": 0, "highest_filled_orbital": {"eV": 1.72, "percent_on_the_guest": 66}, "lowest_empty_orbital": {"eV": 3.27, "percent_on_the_guest": 0}}}}, "HSE06": {"moments_and_shares": "Hirshfeld's and Voronoi's, in our DFT code", "nearest_atoms_of_the_replaced_atom_Å": {"O": [1.88, 1.94, 1.95, 2.01, 2.04, 2.09]}, "by_charge": {"+5": {"nearest_atoms_Å": {"O": [1.9, 1.9, 1.94, 1.97, 1.98, 2.0]}, "guest_off_its_site_Å": 0.15, "largest_move_of_a_host_atom_Å": 0.53, "the_cell's_moment_μB": 0, "moment_on_the_guest_μB": 0.07, "highest_filled_orbital": {"eV": -0.05, "percent_on_the_guest": 11}, "lowest_empty_orbital": {"eV": 1.5, "percent_on_the_guest": 22}}, "+4": {"nearest_atoms_Å": {"O": [1.83, 1.87, 1.91, 1.92, 1.95, 2.0]}, "guest_off_its_site_Å": 0.15, "largest_move_of_a_host_atom_Å": 0.66, "the_cell's_moment_μB": 3, "moment_on_the_guest_μB": 0.83, "highest_filled_orbital": {"eV": -0.02, "percent_on_the_guest": 0}, "lowest_empty_orbital": {"eV": 1.07, "percent_on_the_guest": 25}}, "+1": {"nearest_atoms_Å": {"O": [1.81, 1.9, 1.96, 1.96, 1.98, 1.98]}, "guest_off_its_site_Å": 0.11, "largest_move_of_a_host_atom_Å": 0.2, "the_cell's_moment_μB": 2, "moment_on_the_guest_μB": 0.69, "highest_filled_orbital": {"eV": -0.01, "percent_on_the_guest": 0}, "lowest_empty_orbital": {"eV": 1.34, "percent_on_the_guest": 30}}, "0": {"nearest_atoms_Å": {"O": [1.89, 1.98, 1.98, 1.98, 1.99, 1.99]}, "guest_off_its_site_Å": 0.1, "largest_move_of_a_host_atom_Å": 0.12, "the_cell's_moment_μB": 1, "moment_on_the_guest_μB": 0.26, "highest_filled_orbital": {"eV": 0.21, "percent_on_the_guest": 25}, "lowest_empty_orbital": {"eV": 1.87, "percent_on_the_guest": 24}}, "-1": {"nearest_atoms_Å": {"O": [1.98, 1.98, 1.99, 1.99, 1.99, 2.03]}, "guest_off_its_site_Å": 0.1, "largest_move_of_a_host_atom_Å": 0.19, "the_cell's_moment_μB": 0, "highest_filled_orbital": {"eV": 0.34, "percent_on_the_guest": 24}, "lowest_empty_orbital": {"eV": 4.12, "percent_on_the_guest": 0}}, "-3": {"nearest_atoms_Å": {"O": [2.0, 2.0, 2.01, 2.01, 2.57, 2.86]}, "guest_off_its_site_Å": 0.05, "largest_move_of_a_host_atom_Å": 1.12, "the_cell's_moment_μB": 0, "highest_filled_orbital": {"eV": 1.55, "percent_on_the_guest": 59}, "lowest_empty_orbital": {"eV": 4.17, "percent_on_the_guest": 0}}}}}, "structure": {"host": {"relaxed_in": "r²SCAN", "relaxed_by": "our DFT code", "cell": {"a": 25.143, "b": 5.553, "c": 5.558}, "sites": [["Sr", "4a", 0, 0.2478, 0], ["Bi", "8b", 0.1999, 0.2819, 0.0875], ["Ta", "8b", 0.0833, 0.2521, 0.4973], ["O", "4a", 0, 0.2068, 0.4833], ["O", "8b", 0.0675, 0.4914, 0.7453], ["O", "8b", 0.0836, 0.0127, 0.2263], ["O", "8b", 0.1567, 0.317, 0.4776], ["O", "8b", 0.2503, 0.0204, 0.2961]], "starting_structure": "a measured one from the Crystallography Open Database"}, "defect_in_r²SCAN": {"supercell_vectors_Å": [[0.0, 0.0, -11.117], [0.0, 11.105, -5.558], [12.571, -2.776, 0.0]], "the_16_nearest_atoms_from_the_guest_by_charge_Å": {"+5": [["O", 1.83, 0.39, -0.06], ["O", 0.12, -1.43, 1.29], ["O", -1.92, -0.32, -0.04], ["O", -0.3, 1.41, -1.3], ["O", -0.34, 1.3, 1.42], ["O", 0.24, -1.3, -1.47], ["Sr", -1.99, -0.06, -2.73], ["Sr", -2.01, 2.77, 0.07], ["Sr", -2.02, -2.83, 0.05], ["Sr", -1.99, -0.03, 2.85], ["Bi", 2.94, 0.14, -2.23], ["Ta", 0.08, 2.74, -2.75], ["Ta", 0.12, -2.85, -2.73], ["Ta", 0.1, 2.73, 2.85], ["Ta", 0.09, -2.8, 2.79], ["O", 1.96, 2.26, 2.64]], "+4": [["O", 1.84, 0.37, -0.02], ["O", 0.09, -1.43, 1.26], ["O", -0.34, 1.29, 1.4], ["O", -0.3, 1.37, -1.34], ["O", -1.93, -0.3, -0.06], ["O", 0.2, -1.32, -1.46], ["Sr", -2.0, -0.05, -2.75], ["Sr", -2.0, 2.77, 0.05], ["Sr", -2.02, -2.8, 0.02], ["Sr", -2.01, -0.03, 2.84], ["Bi", 2.95, 0.16, -2.32], ["Ta", 0.12, 2.76, -2.77], ["Ta", 0.11, -2.83, -2.75], ["Ta", 0.09, -2.81, 2.79], ["Ta", 0.12, 2.75, 2.85], ["Bi", 3.04, 2.55, 0.6]], "+1": [["O", 1.83, 0.35, -0.05], ["O", -1.93, -0.3, -0.02], ["O", -0.35, 1.33, 1.41], ["O", 0.16, -1.46, 1.32], ["O", 0.16, -1.34, -1.45], ["O", -0.33, 1.43, -1.34], ["Sr", -2.0, -0.02, -2.75], ["Sr", -2.01, 2.8, 0.05], ["Sr", -2.0, -2.81, 0.04], ["Sr", -2.0, -0.02, 2.83], ["Bi", 3.04, 0.18, -2.33], ["Ta", 0.09, 2.76, -2.75], ["Ta", 0.1, -2.79, -2.74], ["Ta", 0.09, 2.75, 2.8], ["Ta", 0.09, -2.78, 2.79], ["O", 1.94, 2.37, 2.68]], "0": [["O", 1.89, 0.38, -0.03], ["O", 0.16, -1.45, 1.34], ["O", -0.35, 1.36, 1.4], ["O", -0.31, 1.42, -1.35], ["O", 0.17, -1.37, -1.44], ["O", -1.99, -0.31, -0.02], ["Sr", -2.0, -0.03, -2.73], ["Sr", -2.0, 2.78, 0.04], ["Sr", -1.99, -0.02, 2.8], ["Sr", -1.99, -2.8, 0.04], ["Bi", 2.97, 0.16, -2.27], ["Ta", 0.08, 2.75, -2.74], ["Ta", 0.09, 2.73, 2.78], ["Ta", 0.1, -2.79, -2.73], ["Ta", 0.1, -2.78, 2.77], ["Bi", 3.0, 2.6, 0.54]], "-1": [["O", -0.28, 1.43, -1.36], ["O", -0.33, 1.36, 1.42], ["O", 0.18, -1.37, -1.44], ["O", 0.16, -1.46, 1.36], ["O", 1.98, 0.37, -0.04], ["O", -2.04, -0.31, -0.01], ["Sr", -1.98, -0.02, -2.7], ["Sr", -1.99, 2.76, 0.05], ["Sr", -1.98, -0.03, 2.79], ["Sr", -1.98, -2.79, 0.05], ["Bi", 2.9, 0.15, -2.14], ["Ta", 0.09, 2.74, -2.73], ["Ta", 0.08, 2.72, 2.78], ["Ta", 0.11, -2.78, -2.72], ["Bi", 2.93, 2.52, 0.53], ["Ta", 0.1, -2.77, 2.76]], "-3": [["O", 0.08, -1.47, 1.36], ["O", -0.3, 1.44, -1.36], ["O", 0.13, -1.39, -1.44], ["O", -0.41, 1.37, 1.42], ["O", -2.54, -0.43, -0.2], ["O", 2.81, 0.2, 0.23], ["Sr", -2.11, 0.02, -2.63], ["Sr", -2.13, 2.72, 0.05], ["Sr", -2.1, 0.02, 2.77], ["Sr", -2.1, -2.78, 0.02], ["Bi", 2.83, 0.17, -2.07], ["Bi", 2.87, 2.48, 0.56], ["Ta", -0.03, 2.75, -2.72], ["Ta", -0.06, 2.73, 2.75], ["Ta", -0.03, -2.77, -2.72], ["Ta", -0.05, -2.76, 2.73]]}}}, "notes": {"on all the methods": ["Charges from +5 to −3 were calculated, in a supercell of 112 atoms whose images lie 11.1 Å apart. There, at one mean-value k-point, away from Γ, VASP relaxed 192 defect structures with PBEsol, and then, with r²SCAN, the best at each charge that the defect held. A relaxation stops, often at its first step in the second functional, once it is predicted to gain under 4 meV more in the first or 8 meV in the second (16 after its first step), and that gain is counted. One that runs out of steps may have up to 50 meV left. The size correction (after Kumagai and Oba) uses a static permittivity of 66 to 85 by axis. Of the structures in PBEsol, 68 began from random distortions, at charges of +5, +4, +1, 0, −1, −2 and −3, and 16 of these came to no usable end. Where PBEsol left other forms near the best there, the lowest few were relaxed in r²SCAN too. Next, four in PBEsol began from the best structure of a nearby charge. Last, at +1, 16 in PBEsol began with two of the host's O atoms joined. That stage found no clearly lower state that is counted.", "With r²SCAN, VASP also ran the states that are stable or nearly so in a larger supercell, of 252 atoms whose images lie 15.1 Å apart, but not every run there finished and came to rest. So they all keep the first cell's energies.", "Every value leaves out spin–orbit coupling, which in r²SCAN narrows the host's gap by 0.02 eV (1%). It is strong in the 5d shell of Pt, so any level or spin that involves that shell is less sure.", "The host was relaxed with its symmetry kept. On a coarser k-mesh that both codes took, VASP's gap with the supercell's PAW files differs from our DFT code's in HSE06 by −0.061 eV (−1.6%), and in DD-RSH-CAM by −0.062 eV (−1.4%). The conduction-band bottom is set by our DFT code's gap, so depths below it from VASP's cells would change by as much against VASP's own.", "DD-RSH-CAM's share of exact exchange comes from the electronic permittivity in r²SCAN, and wasn't made self-consistent. Fitted to the screening in the random-phase approximation on r²SCAN's bands, its inverse range is 1.40 Å⁻¹.", "The search can still miss a lower structure. In 91 settled defects of a random sample, twelve further random starting structures at each charge that they held lowered the least energy at some Fermi level by over 0.1 eV in 11, in r²SCAN's first supercell. The median of those falls was 0.4 eV (17% of the gap), and the largest 1.9 eV. Counting unstable charges too, 27 of 424 states fell by over 0.1 eV. This record's values include no such further random structures.", "To scale any error here, 0.1 eV is 2.7% of this crystal's gap in HSE06. The tests and other runs of ours that the methods' notes cite mostly used earlier builds of the programs."], "on r²SCAN": ["At a charge of +5, r²SCAN in our DFT code has a state with a net moment of 4.0 μB that lies 0.08 eV lower on the same structure. It has a carrier in a wide orbital, which that functional's narrow gap favours, so it may be false.", "Aligned by the mean electrostatic potential, HSE06's valence-band top lies 0.57 eV below r²SCAN's, and its conduction-band bottom 0.28 eV above r²SCAN's, whose gap is 2.92 eV with the supercell's settings. Unless it is said below, a deep level stays put while those edges move, so its depth changes by that edge's shift.", "The level (+4/+1) takes more than one electron at once (negative U), and there the charge +3 lies 1.25 eV higher and +2 lies 0.64 eV higher. The level (−1/−3) takes more than one electron at once, but there the charge −2 lies 0.08 eV higher, so near that a negative U isn't shown.", "At a charge of −1, it has 6 O at 1.99 to 2.06 Å, where Ta had 6 O at 1.88 to 2.11 Å. At a charge of 0, with one unpaired electron and 72% of the atoms' spin on one O and one Pt, it has 6 O at 1.93 to 2.01 Å, where Ta had 6 O at 1.88 to 2.11 Å. At a charge of +1, with two unpaired electrons and 64% of the atoms' spin on one Pt and one O, it has 6 O at 1.86 to 1.98 Å, where Ta had 6 O at 1.88 to 2.11 Å. At a charge of −3, it has 4 O at 2.01 Å, where Ta had 6 O at 1.88 to 2.11 Å (of which 2 O are now 2.59 to 2.83 Å away), and one O atom has moved 1.1 Å away from the defect's site. At a charge of +4, with three unpaired electrons and 48% of the atoms' spin on one Pt and one O, it has 6 O at 1.88 to 1.98 Å, where Ta had 6 O at 1.88 to 2.11 Å.", "At a charge of 0 the defect can capture an electron from the conduction-band bottom, which frees 2.55 eV. The atoms then move, by 3.0 amu^½ Å in mass-weighted distance, and give 0.74 eV to phonons, so the emission peaks at 1.82 eV. Of that relaxation, 0.30 eV is the correction for the cell's size, mostly for the ions' polarisation beyond it. The motion and its forces are only those within the cell. By the forces that set off that motion, the phonons' mean energy is 65 meV, and so the Huang–Rhys factor is 11. That makes the band 0.51 eV wide at half its height in the cold, and 0.56 eV at 300 K. The two states' parabolas cross 1.1 eV up, which is the classical barrier to capture without light. Any error in HSE06's gap passes into these energies. Stiff modes rule the phonons' mean energy, so the Huang–Rhys factor is a lower bound. This isn't the light of a transition within Pt's own d or f shells, which wasn't calculated. In our tests of an earlier version of this method in GaN, emission peaks were 0.15 to 0.9 eV too low, or 4 to 26% of its gap.", "At a charge of −3 at least one starting structure didn't settle, or moved atoms too far out for this cell, and is left out. Where Pt has a partly filled d or f shell, its levels are less sure, since r²SCAN misplaces such a shell. At a charge of +5 the correction for the cell's size is 0.3 eV. It takes the charge as a point, and hasn't been tested here at so high a charge, so what rests on that state is less sure than usual. No sure result came of the search for a distortion that traps a hole at a charge of −3, so a lower state at a charge of −2 may have been missed.", "These further numbers aren't settled. At a charge of −2 the search for a trapped hole found one that is bound by 2.81 eV, but its level reached the gap's other edge, where this method can't follow it. The distortion that traps the hole costs 0.83 eV, so that its light would peak at 0.13 eV.", "With the Fermi level at the valence-band top, the formation energy is 0.30 eV at a charge of +3. By these runs that charge is never stable.", "O₂ is taken as no richer than at 1000 K and 1 bar, and all else is at 0 K. With the Fermi level less than 0.40 eV above the valence-band top, or less than 1.19 eV below the conduction-band bottom, its energy is below zero, so it would form until it had pushed the Fermi level back.", "The level (+5/+4) lies inside r²SCAN's own valence band, and would leave the gap if it moved with that edge to HSE06's. By this method, the last hole at a charge of +5 and +4 is bound hardly more deeply, if at all, than one that traps itself in the perfect crystal, which gains 0.61 eV with its self-interaction avoided. So it may belong or pass to the host, and those charges may not be stable. The charge 0 is stable by only 0.09 eV, which is within this method's error, so it may not be stable at all. Its structure at a charge of +5 isn't described here, and may differ by bonds that are broken or made. In such a compound of Bi and Ta, HSE06's gap may be too wide as well as too narrow, and the levels' depths err with it. The edges' error also passes into the formation energies of charged states, and of those with a shallow or localised carrier.", "The chemical potentials rest on energies at 0 K in r²SCAN, by our DFT code, of the elements, the host and any competing phases, each relaxed within its symmetry and searched for lower magnetic states in small cells. Those phases were picked from lists of known and predicted crystals by earlier calculations and learned potentials' estimates, so one may have been missed. Unmeasured cells that seem to be only the host with a little of the guest weren't counted.", "The formation energy depends only on the difference between the two chemical potentials, and other pairs may give the same.", "The potentials depend on a compound of which our lists have no measured structure. If it isn't really so stable, the defect would usually cost less.", "Only the nearest neighbours are listed, so longer bonds may be left out."], "on HSE06": ["Our DFT code then relaxed the perfect cell and eleven of the defect's structures in HSE06, on the same lattice. The perfect cell's atoms moved by up to 0.07 Å, which gained 0.29 eV, and the defect's structures were given the same moves beforehand. The valence-band top and the gap of 3.76 eV are HSE06's by our DFT code for the crystal's own cell, whose atoms were relaxed likewise, but on a k-mesh and with its symmetry kept. That narrowed the gap by 0.01 eV.", "At each structure's end our DFT code searched for a lower electronic state, with the net spin free. The atoms were held in that search, so it can miss a state that is lower only once they have moved. At a charge of +5 the state that counts is that search's, with opposed moments and no net spin, and lies 0.30 eV below the state with no net spin from which the search began, which is part of its gain on relaxing.", "At a charge of +5 the defect was also relaxed from the structure and spin that it has in DD-RSH-CAM, which gave no clearly lower state that it holds tightly.", "As the Fermi level rises through the gap, the defect's charge goes from +5 to +4, then +1, then 0, then −1, then −3. (+5/+4) lies 0.41 eV above the valence-band top and 3.35 eV below the conduction-band bottom. (+4/+1) lies 0.49 eV above the valence-band top and 3.27 eV below the conduction-band bottom. It takes more than one electron at once (negative U), and there the charge +3 lies 0.51 eV higher and +2 lies 0.14 eV higher. (+1/0) lies 0.70 eV above the valence-band top and 3.06 eV below the conduction-band bottom. (0/−1) lies 0.99 eV above the valence-band top and 2.76 eV below the conduction-band bottom. (−1/−3) lies 3.30 eV above the valence-band top and 0.46 eV below the conduction-band bottom. It takes more than one electron at once (negative U), and there the charge −2 lies 0.13 eV higher.", "Counting from the valence-band top, the study from r²SCAN's energies, in HSE06's gap of 3.77 eV on r²SCAN's structure, has (+5/+4) at 0.35 eV; (+4/+1) at 0.63 eV; (+1/0) at 1.04 eV; (0/−1) at 1.22 eV; (−1/−3) at 3.40 eV.", "At a charge of −1, it has 6 O at 1.98 to 2.03 Å, where Ta had 6 O at 1.87 to 2.09 Å. At a charge of 0, with one unpaired electron and 85% of the atoms' spin on one O and one Pt, it has 6 O at 1.89 to 1.99 Å, where Ta had 6 O at 1.87 to 2.09 Å. At a charge of +1, with two unpaired electrons and 74% of the atoms' spin on one O and one Pt, it has 6 O at 1.81 to 1.98 Å, where Ta had 6 O at 1.87 to 2.09 Å. At a charge of −3, it has 4 O at 2.00 Å, where Ta had 6 O at 1.87 to 2.09 Å (of which 2 O are now 2.57 to 2.86 Å away), and one O atom has moved 1.1 Å away from the defect's site. At a charge of +4, with three unpaired electrons and 74% of the atoms' spin on one Pt and two O, it has 6 O at 1.83 to 2.00 Å, where Ta had 6 O at 1.87 to 2.09 Å.", "At a charge of +3 it can rearrange, but the best such structure that was found misses being stable by 0.51 eV where it comes nearest: it has 6 O at 1.93 to 2.01 Å, where Ta had 6 O at 1.87 to 2.09 Å, and one O atom has moved 1.1 Å off its site, and two O have formed a bond of 1.44 Å.", "The defect's own relaxation in HSE06 gained 1.08 eV at +5, 0.32 eV at +4, 0.40 eV at +3, 0.21 eV at +2, 0.09 eV at +1, 0.06 eV at 0, 0.02 eV at −1, 0.04 eV at −2 and 0.08 eV at −3.", "At a charge of 0 the defect can capture an electron from the conduction-band bottom, which frees 2.76 eV. The atoms then move, by 4.6 amu^½ Å in mass-weighted distance, and give 1.00 eV to phonons, so the emission peaks at 1.76 eV. Of that relaxation, 0.31 eV is the correction for the cell's size, mostly for the ions' polarisation beyond it. The motion and its forces are only those within the cell. By the forces that set off that motion, the phonons' mean energy is 59 meV, and so the Huang–Rhys factor is 17. That makes the band 0.57 eV wide at half its height in the cold, and 0.64 eV at 300 K. The two states' parabolas cross 0.77 eV up, which is the classical barrier to capture without light. Any error in HSE06's gap passes into these energies. Stiff modes rule the phonons' mean energy, so the Huang–Rhys factor is a lower bound. This isn't the light of a transition within Pt's own d or f shells, which wasn't calculated. This hybrid's light, as it's calculated here, wasn't checked against measurement.", "At a charge of −3 at least one starting structure didn't settle, or moved atoms too far out for this cell, and is left out. Where Pt has a partly filled d or f shell, its levels are less sure, since its starting structures and spins come from semilocal functionals, and a hybrid too can misplace such a shell. At a charge of +5 the correction for the cell's size is −0.2 eV. It takes the charge as a point, and hasn't been tested here at so high a charge, so what rests on that state is less sure than usual. No sure result came of the search for a distortion that traps a hole at a charge of −3, so a lower state at a charge of −2 may have been missed.", "In the study in r²SCAN, the last hole at a charge of +5 and +4 is bound hardly more deeply, if at all, than one that traps itself in the perfect crystal, which gains 0.61 eV with its self-interaction avoided. So it may belong or pass to the host, and those charges may not be stable. In such a compound of Bi and Ta, HSE06's gap may be too wide as well as too narrow, and the levels' depths err with it.", "The search can miss holes that are trapped on separate anions, and the hybrid was given a further start for them only where its notes say so, on one choice of atoms. So a state with several holes may lie lower than any here, by some tenths of an eV or more, which would move or add levels on the valence band's side.", "Only the nearest neighbours are listed, so longer bonds may be left out."], "on DD-RSH-CAM": ["Our DFT code then relaxed the perfect cell and ten of the defect's structures in DD-RSH-CAM, on the same lattice. The perfect cell's atoms moved by up to 0.13 Å, which gained 1.06 eV, and the defect's structures were given the same moves beforehand. The valence-band top and the gap of 4.43 eV are DD-RSH-CAM's by our DFT code for the crystal's own cell, whose atoms were relaxed likewise, but on a k-mesh and with its symmetry kept. That narrowed the gap by 0.03 eV. DD-RSH-CAM's share of exact exchange falls from 100% at short range to 19% at long range, which is the inverse of the crystal's electronic permittivity, and is half way between at 0.3 Å. Where a band edge is made of d levels whose shell isn't full, DD-RSH-CAM's gap can be far too wide: by 1 to 3 eV in the monoxides from MnO to NiO (Liu et al., 2020, J. Phys.: Condens. Matter 32, 015502). In our tests it is 0.7 eV too wide in TiO₂, whose shell is empty, and in LiCoO₂, whose cobalt has no moment, it is 6.5 eV where HSE06 gives 4.2.", "At each structure's end our DFT code searched for a lower electronic state, with the net spin free. The atoms were held in that search, so it can miss a state that is lower only once they have moved. For the states that count it found none more than 0.03 eV lower.", "Its levels in DD-RSH-CAM aren't settled, since not every run finished soundly.", "Counting from the valence-band top, the study from r²SCAN's energies, in HSE06's gap of 3.8 eV, has (+5/+4) at 0.35 eV; (+4/+1) at 0.63 eV; (+1/0) at 1.04 eV; (0/−1) at 1.22 eV; (−1/−3) at 3.40 eV. That puts (+5/+4) 3.42 eV, (+4/+1) 3.13 eV, (+1/0) 2.73 eV, (0/−1) 2.55 eV and (−1/−3) 0.37 eV below HSE06's conduction-band bottom.", "These further numbers aren't settled. By DD-RSH-CAM's own states, at +5, +3, +1, 0, −1, −2 and −3, (+5/0) lies 0.92 eV above the valence-band top, (0/−1) lies 1.52 eV above the valence-band top and (−1/−3) lies 0.87 eV below the conduction-band bottom."]}, "run_times": ["HSE06 single point, with a search for lower states, in our DFT code, 2 runs (112 atoms): 472 to 852 s each on 8 vCPUs (AMD EPYC).", "HSE06 relaxation, with a search for lower states, in our DFT code, 13 runs (112 atoms): 1,200 to 22,951 s each on 8 vCPUs (AMD EPYC, Intel Xeon).", "HSE06 band edges of the host in our DFT code (28 atoms): 61 s on 16 vCPUs (AMD EPYC).", "HSE06 relaxation of the host's own cell in our DFT code (28 atoms): 318 s on 8 vCPUs (AMD EPYC).", "HSE06 band edges of the host in our DFT code (28 atoms): 111 s on 8 vCPUs (AMD EPYC).", "DD-RSH-CAM single point, with a search for lower states, in our DFT code (112 atoms): 1,713 s on 8 vCPUs (AMD EPYC).", "DD-RSH-CAM relaxation, with a search for lower states, in our DFT code, 9 runs (112 atoms): 2,359 to 24,493 s each on 8 vCPUs (AMD EPYC, Intel Xeon).", "DD-RSH-CAM band edges of the host in our DFT code (28 atoms): 129 s on 16 vCPUs (AMD EPYC).", "DD-RSH-CAM relaxation of the host's own cell in our DFT code (28 atoms): 524 s on 8 vCPUs (AMD EPYC).", "DD-RSH-CAM band edges of the host in our DFT code (28 atoms): 783 s on 8 vCPUs (Intel Xeon).", "DD-RSH-CAM relaxation, with a search for lower states, in our DFT code, which ended unfinished, 3 runs: 21,602 to 21,606 s each on 8 vCPUs (Intel Xeon).", "HSE06 single point of a reference in our DFT code, 2 runs (1 atoms): 17 to 27 s each on 8 vCPUs (AMD EPYC).", "r²SCAN single point, with a search for lower states, in our DFT code, 7 runs (112 atoms): 209 to 981 s each on 8 vCPUs (AMD EPYC, Intel Xeon).", "r²SCAN single point of a reference in our DFT code, 2 runs (1 atoms): 3 to 4 s each on 8 vCPUs (AMD EPYC).", "G₀W₀ of the host in our DFT code (28 atoms): 457 s on 16 vCPUs (Intel Xeon).", "G₀W₀ of a doped supercell in our DFT code (112 atoms): 507 s on 16 vCPUs (Intel Xeon)."]}